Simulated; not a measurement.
{"formula": "C4H7LiO2", "space_group": "P2_1/c", "property": "spin–orbit splittings at the band edges", "method": {"name": "r²SCAN with spin–orbit coupling", "program": "dft", "known_error": "In our tests on 11 semiconductors with no atom heavier than tellurium, r²SCAN's split-off energies were typically 5% under the measured ones (in Carrier and Wei, arXiv:cond-mat/0403409), while its gaps are usually too narrow, and its spin splittings have had only one test against measurement (Sakano et al., arXiv:1205.3005)."}, "notes": ["The bands, and so the gap, were made self-consistent with spin–orbit coupling, with no atom moved.", "The crystal has an inversion, which with time reversal keeps every level twofold, so no band's spins are split.", "Coordinates of k are in the reciprocal axes of the conventional cell.", "The remaining notes are on the crystal's structure and ground state.", "The gap in r²SCAN+rVV10 is typically 20 to 30% too narrow, by our tests."], "values": {"r²SCAN_gap_without_the_coupling_eV": 5.64, "r²SCAN_gap_with_the_coupling_eV": 5.64, "valence_top_at": "zone-boundary point k = (0.5, 0, 0)", "conduction_bottom_at": "Γ", "valence_spin_splitting_meV": 0, "valence_spin_splitting_coefficient_α_eV_Å": 0, "conduction_spin_splitting_meV": 0, "conduction_spin_splitting_coefficient_α_eV_Å": 0}, "structure": {"cell": {"a": 11.59, "b": 4.889, "c": 8.595, "beta": 86.86}, "sites": [["Li", "4e", 0.0013, 0.0983, 0.3558], ["H", "4e", 0.1633, 0.139, 0.1189], ["H", "4e", 0.2428, 0.2296, 0.9494], ["H", "4e", 0.272, 0.7981, 0.6371], ["H", "4e", 0.3505, 0.7248, 0.462], ["H", "4e", 0.3537, 0.1227, 0.2592], ["H", "4e", 0.4304, 0.2018, 0.0822], ["H", "4e", 0.4668, 0.5932, 0.6874], ["C", "4e", 0.1207, 0.5891, 0.422], ["C", "4e", 0.2097, 0.0528, 0.0153], ["C", "4e", 0.3075, 0.6301, 0.5653], ["C", "4e", 0.3947, 0.0333, 0.1534], ["O", "4e", 0.0713, 0.048, 0.8195], ["O", "4e", 0.0971, 0.6638, 0.9514]], "relaxed_in": "r²SCAN+rVV10", "starting_structure": "one from the Crystallography Open Database, whose cell is measured, but whose atoms' places may be assumed or poorly refined"}, "ground_state": {"method": "r²SCAN+rVV10", "program": "dft", "energy_above_hull_meV_per_atom": 56, "magnetic_order": "none"}, "notes_on_the_results": {"notes": ["Without the coupling, neither edge is a threefold level that lies clear of the other bands, so no split-off energy is given.", "The remaining notes are on the crystal's structure and ground state.", "Its volume ends 9% smaller than in the measured structure from which it began. The calculation leaves out thermal and zero-point expansion."]}, "run_times": {"this_property": ["r²SCAN single point, 2 runs (56 atoms): 5 s (24 k-points) and 13 s (96 k-points) on 16 vCPUs (AMD EPYC).", "r²SCAN single point with band energies, 2 runs (56 atoms, 24 k-points): 9 s (bands at 22 k-points) and 19 s (bands at 73 k-points) on 16 vCPUs (AMD EPYC).", "r²SCAN+SOC single point with band energies (56 atoms, 24 k-points, with a search for the band edges over many further k-points): 19 s on 16 vCPUs (AMD EPYC).", "Together these used 17 vCPU-minutes."]}}